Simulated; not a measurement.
{"formula": "Ca2CrN2", "space_group": "C2/m", "property": "magnetic moments under pressure", "method": {"name": "r²SCAN, from cells of slightly less and more volume with the shape and atoms relaxed, at 0 K", "program": "dft", "known_error": "In our tests of r²SCAN on three strongly magnetic metals, the net moment's fall with pressure was within 12% of the measured one in two of them, but three times too small in YFe₂, and in 29 crystals whose d ln m/d ln V was 1 or more, another meta-GGA found no magnetic order in half, and typically differed by a factor of two in the rest."}, "notes": ["The remaining notes are on the crystal's structure and ground state.", "r²SCAN can give a metal moments that are too large, or that the real one lacks, and can choose the wrong order.", "r²SCAN puts the magnetic metals Cr, Fe and Co too low in energy beside many of their compounds, so this crystal's energy above the hull may be too high."], "caution": "The crystal's structure or ground state is in some doubt; see the notes after the results.", "values": {"log_moment_slope_with_log_volume": 1.54, "hydrostatic_bulk_modulus_GPa": 86.5}, "structure": {"cell": {"a": 10.91, "b": 5.001, "c": 6.526, "beta": 119.14}, "sites": [["Ca", "4i", 0.0317, 0, 0.2732], ["Ca", "4i", 0.3226, 0, 0.8818], ["Cr", "4i", 0.3671, 0, 0.3704], ["N", "4i", 0.1951, 0, 0.1331], ["N", "4i", 0.4894, 0, 0.7057]], "relaxed_in": "r²SCAN", "starting_structure": "a calculated one from the Alexandria database"}, "ground_state": {"method": "r²SCAN", "program": "dft", "energy_above_hull_meV_per_atom": 117, "magnetic_order": "antiferromagnetic"}, "notes_on_the_results": {"notes": ["With 2% less and more volume (steps of 0.02 in ln V), and the shape and atoms relaxed, in the same magnetic order, the pressure changes by +1.81 and −1.65 GPa, which is a bulk modulus of 86.5 GPa. Each 1% of volume changes a by 0.36%, b by 0.27% and c by 0.43%, and the angles too.", "The integral of the spin density's size, which is 0.29 μB per atom, changes by −2.99% when squeezed and by +3.19% when stretched, so d ln m/d ln V is 1.54.", "The remaining notes are on the crystal's structure and ground state.", "The ground state's bands, in r²SCAN, touch or overlap only slightly, and that functional can close a real gap."]}, "run_times": {"this_property": ["r²SCAN relaxation in a fixed cell, 7 runs (10 atoms, 576 k-points, spin-polarised): from 66 s (3 steps) to 3.3 min (6 steps) on 16 vCPUs (Intel Xeon), summing to 14 min."]}}